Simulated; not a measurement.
{"film": "amorphous In–Ga–Zn oxide (In:Ga:Zn = 1:4:1)", "defect": "one H in an oxygen vacancy", "method": "Plane-wave PAW DFT in VASP 6.6.1, with the potentials In_d, Ga_d_GW, Zn, O and H, at 450 eV, in a periodic amorphous cell of about 72 metal atoms, made self-consistent at the one k-point (¼, ¼, ¼). Each run begins with a rough one in PBEsol, which in a charged cell gives a BRMIX warning, as it starts from neutral atoms. Every run is a single point at a structure that r²SCAN relaxed in our DFT code, in a cell that a learned potential had quenched. A defect's structure is a minimum from a search about one site. It needn't be the lowest there, nor its charge the stable one. The cell has one defect for about 100 O, and a uniform background cancels any charge. Its O are matched to the perfect film's by the least movement, which also names any vacant site, and a distance from the defect is from the nearest of that site and its H. r²SCAN and LAK are meta-GGAs, and HSE06 is a screened hybrid. A shift is a core electron's binding energy, as XPS sees it, less its element's mean in the perfect cell. An initial-state shift has no hole, and is that of the depth of r²SCAN's 1s level, for the metals too. A shift with the hole comes from the cost in total energy of taking an electron from one atom's O 1s, In 3d, Ga 2p or Zn 2p shell and out of the cell, while the valence electrons relax, without spin, and the atoms and the other core electrons are held. That cost less the 1s level's depth is set against its mean over eight O, or two atoms of that metal, drawn at random from the perfect cell, and the difference is added to the initial-state shift. A defect's cell is aligned with the perfect one on the levels of the half of the atoms that lie furthest from the defect. The atoms described are any hydroxyl's O, the nearest metal to any H on metal and, where electrons are trapped, the nearby metal or pair of metals whose spheres gain most s electrons in r²SCAN. Beside an H, those must also match the metals that hold the electrons in our DFT code. If that leaves no O or no metal, the most changed one is added, which is that within 4 Å whose 1s level the defect moves most, up or down. In, Ga and Zn count as bonded to O within 2.65, 2.35 and 2.5 Å, and to H within 2.45, 2.2 and 2.25, and H to O within 1.3.", "film's_making": "The film is modelled by 8 cubic, periodic and stoichiometric cells of 174 atoms, with no surface and no hydrogen of their own. A learned potential cooled each from a melt, at 10 K/ps from 1,900 to 700 K, at no pressure. r²SCAN relaxed the cells to zero pressure, though a cube keeps a shear stress of about 1 GPa, and aged them: it put a vacancy (neutral, and +2) or a proton at each O, or a hydride beside each metal atom, relaxed, undid that and relaxed again, and kept any form that was over 0.04 eV lower with no O–O or metal–metal bond. A wider search can still find lower ones. A sputtered or ALD film isn't made so, and its structure may differ.", "known_errors": "An initial-state shift can have the wrong sign beside a defect: in our first 450 or so defects, r²SCAN's hole added 0.4 to 1.0 eV at a hydroxyl, and took 0.3 to 1.0 eV from a metal with trapped electrons, 0.2 ± 0.1 from a hydride's metal and 0.1 ± 0.2 from an O beside a vacancy. Beside a charged defect that was alone, with no free carriers, the shifts would be roughly 0.2 eV higher for each positive charge and lower for each negative one, which can be 100% of them, and that isn't added. The few drawn atoms leave the zero of the shifts with a hole unsure by about 0.04 eV, or 8% of a shift of 0.5 eV. In five defects' cells, a cutoff of 600 eV or four k-points moved r²SCAN's shifts by at most 0.01 eV, or 2% of their mean size. Between gases, such shifts were within about 5% of those of PySCF with all electrons, though each metal had only two or three gases. No larger cell was tried, and no second code has repeated a film.", "lab_check": "Against hydroxyls' measured O 1s shifts in eight crystalline hydroxides and oxyhydroxides, r²SCAN's were 14% (0.16 eV) off on average, mostly too small, which passes our bar of 25%. LAK's and HSE06's were 12% off. In amorphous InGaZnO₄, ZnGa₂O₄ and ZnAl₂O₄, seven separations of O 1s from a metal's line, less the same in that metal's own oxide, were 92% (0.23 eV) off in r²SCAN, which misses that bar, though the sources themselves scatter by 0.1 to 0.3 eV. The shifts of metal–metal bonds in GaSe and InSe had the right sign and were 33% too small, but are too few for a test. No shift at a vacancy or a hydride was checked.", "series": "XPS shifts: single H atoms in oxygen vacancies in amorphous In–Ga–Zn oxide (In:Ga:Zn = 1:4:1)", "cell": {"name": "cell 1, site 158", "atoms_with_no_defect": "In12 Ga48 Zn12 O102", "side_Å": 12.91, "film's_density_g/cm³": 5.53}, "charge": "+1", "hydrogen_is": "H on metal", "metals_about_the_vacant_site_in_the_perfect_film": "InGa2", "atoms_within_4_Å_of_the_defect_or_described_below,_by_their_numbers_in_this_cell,_xyz_in_Å": "the vacant site: 0.17 -0.02 0.48; H 173: 0.00 0.00 0.00; Ga 55: -1.48 -0.34 -0.41; In 1: -0.49 -0.19 2.88; O 115: -1.90 -1.05 1.60; O 141: 2.00 0.34 -1.88; O 82: -0.33 2.76 0.75; O 145: 1.11 1.13 2.91; Ga 25: 2.93 0.06 -0.26; Ga 45: 1.28 2.40 1.57; O 113: -1.85 0.46 -2.16; O 132: -2.81 0.95 0.22; O 110: -1.92 -2.11 -0.89; O 85: 2.55 1.85 0.30; O 172: 0.96 -2.70 -1.27; O 146: 3.17 -0.30 1.50; O 83: 0.85 -1.75 3.18; Ga 16: 1.78 -1.48 -2.40; Ga 53: -2.07 2.35 1.22; O 159: 0.03 -1.33 -3.21; O 134: -1.94 1.40 2.86; Ga 51: 2.55 -1.71 2.47; Ga 49: -0.86 -2.78 -2.30; Ga 19: -0.87 0.20 -3.66; O 162: 3.41 -1.66 -1.03; Ga 36: -3.58 -0.07 1.81", "atoms": [{"line": "O 1s of atom 162", "is": "the most changed O within 4 Å", "neighbours_(and_how_many_O_each_metal_has)": "Ga at 1.87 Å (4 O), Ga at 1.95 Å (4 O), Ga at 2.14 Å (5 O), Ga at 2.30 Å (6 O)", "from_the_defect_Å": 3.93, "in_the_perfect_film": "Ga at 1.81 Å (4 O), Ga at 1.94 Å (6 O), Ga at 1.98 Å (5 O)", "moved_from_there_Å": 0.35, "initial-state_shift_in_r²SCAN_eV": 0.37, "of_which_the_change_from_the_perfect_film_eV": 0.91, "shift_with_the_hole_eV": {"r²SCAN": 0.22, "LAK": 0.2, "HSE06": 0.22}}, {"line": "Ga 2p of atom 55", "is": "the nearest metal to an H on metal", "neighbours": "O at 1.88, 1.95, 1.96 and 2.17 Å; H at 1.58 Å; nearest metal Ga at 3.06 Å", "from_the_defect_Å": 1.58, "in_the_perfect_film": "O at 1.87, 1.87, 1.95, 1.95 and 2.15 Å; nearest metal Ga at 3.06 Å", "moved_from_there_Å": 0.06, "initial-state_shift_in_r²SCAN_eV": -0.19, "of_which_the_change_from_the_perfect_film_eV": -0.15, "shift_with_the_hole_eV": {"r²SCAN": -0.29, "LAK": -0.27, "HSE06": -0.32}}], "other_atoms_within_4_Å": {"columns": "the atom (and its neighbours), its distance from the defect in Å, its initial-state shift in r²SCAN, and the change in that from the perfect film, in eV", "rows": ["In 1 (5 O, was 6 O) 2.50 0.02 0.29", "O 115 (In2Ga2) 2.56 -0.10 0.15", "O 141 (Ga3) 2.77 0.48 -0.05", "O 82 (Ga2Zn) 2.83 0.26 0.03", "O 145 (InGa2) 2.85 -0.27 0.18", "Ga 25 (4 O) 2.86 1.02 0.82", "Ga 45 (4 O) 2.88 0.09 0.10", "O 113 (InGa2) 2.88 0.08 -0.11", "O 132 (InGa3) 2.97 0.06 -0.09", "O 110 (InGa2) 2.99 -0.34 -0.06", "O 85 (Ga3, was Ga3Zn) 3.04 0.42 0.01", "O 172 (Ga3) 3.14 -0.48 0.28", "O 146 (Ga2Zn) 3.18 0.25 0.23", "O 83 (InGa2) 3.28 0.16 0.17", "Ga 16 (5 O) 3.34 -0.18 0.24", "Ga 53 (4 O) 3.34 -0.08 0.02", "O 159 (Ga3) 3.47 -0.18 0.17", "O 134 (InGa2) 3.48 0.18 0.04", "Ga 51 (4 O) 3.53 -0.12 0.18", "Ga 49 (5 O) 3.71 -0.24 0.14", "Ga 19 (4 O) 3.77 0.37 0.05", "Ga 36 (5 O) 3.97 -0.17 -0.01"]}, "initial-state_shifts_in_r²SCAN_of_the_cell's_101_O": {"mean_change_from_the_perfect_film_of_the_14_within_4_Å_eV": 0.13, "greatest_eV": {"here": 1.37, "at_the_same_sites_in_the_perfect_film": 1.32}, "number_over_+0.8_eV": {"here": 3, "at_the_same_sites_in_the_perfect_film": 2}}, "rough_addition_to_the_shifts_beside_the_defect_if_it_were_alone,_with_no_background_or_free_carriers,_as_a_point_charge_in_the_film's_calculated_static_permittivity_eV": 0.22, "mean_seconds_for_one_hole_on_16_vCPUs,_with_the_last_two_starting_from_r²SCAN's_orbitals": {"the start in PBEsol": 284, "r²SCAN": 376, "LAK": 334, "HSE06": 2706}, "run_times": ["r²SCAN ground state, with core levels and field gradients, in VASP, 2 runs (174 atoms): 453 to 761 s each on 16 vCPUs (AMD EPYC, Intel Xeon).", "single points with a core hole in r²SCAN, then LAK, then HSE06, in VASP, 2 runs (174 atoms): 3,331 to 4,072 s each on 16 vCPUs (AMD EPYC).", "LAK ground state, with core levels and field gradients, in VASP (174 atoms): 808 s on 16 vCPUs (AMD EPYC).", "HSE06 ground state, with core levels and field gradients, in VASP (174 atoms): 4,725 s on 16 vCPUs (AMD EPYC)."]}